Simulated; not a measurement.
{"formula": "NaAs2S3", "space_group": "Cm", "property": "refractive index and optical absorption", "method": {"name": "r²SCAN+rVV10 by independent particles, moved to HSE06's gap, without excitons, local fields, phonons or spin–orbit coupling", "program": "dft", "known_error": "In our tests on 54 crystals with direct gaps over 1.2 eV, it missed the refractive index measured below the gap by 3% on average, while Abbe numbers were about a quarter too high, and absorption near the edge was often only half the measured."}, "notes": ["Local fields would lower the index and the absorption most for light polarised perpendicular to its layers. In our tests on four layered semiconductors, that index less the one within the layers was 0.2 to 0.6 too high, so a large birefringence may be half the real one, and a small one many times too small or of the wrong sign.", "The onsets share the error of HSE06's gap. In our tests on 150 semiconductors to which it gave 1 to 4 eV, HSE06 missed the measured gap by 0.3 eV on average, and was up to about 1 eV too narrow in ionic ones.", "Coordinates of k are in the reciprocal axes of the conventional cell.", "The remaining notes are on the crystal's structure and ground state.", "The gap in r²SCAN+rVV10 is typically 20 to 30% too narrow, by our tests."], "caution": "The crystal's structure or ground state is in some doubt; see the notes after the results.", "values": {"refractive_index_at_long_wavelengths": 2.41, "electronic_permittivity": 5.83, "refractive_index_at_589_nm": 2.62, "refractive_index_at_589_nm_by_polarisation": {"along b": 2.39, "along a": 2.51, "along c": 2.91}, "birefringence_at_long_wavelengths": 0.378, "birefringence_at_589_nm": 0.514, "abbe_number": null, "onset_of_direct_absorption_at_1_per_μm_eV": 2.79, "onset_above_band_gap_eV": 0.27, "onset_of_direct_absorption_at_10_per_μm_eV": 3.31, "direct_absorption_at_589_nm_per_μm": 0, "efficiency_of_an_ideal_solar_cell_0.5_μm_thick_by_direct_absorption_percent": 7.1}, "structure": {"cell": {"a": 6.997, "b": 12.386, "c": 7.333, "beta": 91.74}, "sites": [["Na", "4b", 0, 0.157, 0], ["As", "2a", 0.213, 0, 0.5179], ["As", "2a", 0.5535, 0, 0.9271], ["As", "4b", 0.2041, 0.3994, 0.4231], ["S", "2a", 0.1312, 0, 0.231], ["S", "2a", 0.8271, 0, 0.7789], ["S", "4b", 0.1241, 0.3579, 0.1202], ["S", "4b", 0.4267, 0.1393, 0.5566]], "relaxed_in": "r²SCAN+rVV10", "starting_structure": "a calculated one from the Alexandria database"}, "ground_state": {"method": "r²SCAN+rVV10", "program": "dft", "energy_above_hull_meV_per_atom": 110, "magnetic_order": "none"}, "notes_on_the_results": {"notes": ["Every transition is moved up by 0.61 eV, which makes the least direct gap 2.61 eV, as in HSE06. The band gap in HSE06 is 2.52 eV, and without phonons nothing is absorbed between the two.", "The transition across r²SCAN+rVV10's least direct gap, at the zone-boundary point k = (0.5, 0.5, 0), is weak: its Kane energy 2|p|²/m is 0.04 eV, as a mean over polarisations. The first transition at that point whose mean Kane energy is 1 eV or more lies 0.89 eV higher.", "Some polarisation reaches 1 per μm at 2.77 eV, and at 2.88 eV all of them do, a spread of 0.11 eV. The first polarisation lies nearly perpendicular to the ab plane and the last at 11° from a, 82° apart.", "Up to 10 eV, the mean ε₂, smoothed by 0.1 eV, has peaks of 10 at 4.5 eV, 6.5 at 7.2 eV and 5.9 at 8.2 eV.", "The mean index rises by 0.2039 from 656 to 486 nm, for an Abbe number of 7.9, which doesn't count, since the crystal absorbs at or near those wavelengths.", "Sunlight (AM1.5G) offers 6.0 mA/cm² above the band gap of 2.52 eV, of which a film 500 nm thick on a mirror, with no reflection at its front, absorbs 3.5 by direct transitions. With only the radiative loss of a perfect absorber with that gap, a film's efficiency would be 7.1%.", "The remaining notes are on the crystal's structure and ground state.", "The crystal's relaxation moved far from the starting structure."]}, "run_times": {"this_property": ["HSE06 single point with band energies (12 atoms, 36 k-points, bands at 4 k-points): 32 s on 16 vCPUs (Intel Xeon).", "r²SCAN+rVV10 single point with independent-particle optics (12 atoms, 60 k-points, 30-point k-mesh for the optics, 115 bands, k·p interpolation between the k-points): 59 s on 4 vCPUs (Intel Xeon).", "r²SCAN+rVV10 single point with independent-particle optics (12 atoms, 60 k-points, 1 k-point for the optics, 22 empty bands): 41 s on 4 vCPUs (Intel Xeon).", "Together these used 15 vCPU-minutes."]}}